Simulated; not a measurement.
{"formula": "Mg3PN", "space_group": "Pnma", "property": "effective masses", "method": {"name": "r²SCAN without spin–orbit coupling or phonons, as the bare bands' conductivity masses, averaged over each edge's carriers at 300 K", "program": "Our DFT code and BoltzTraP2 26.3.1", "known_error": "In our tests against HSE06 with spin–orbit coupling, r²SCAN's mean masses were 8% off for the electrons of 12 semiconductors and 13% off for the holes of nine, which were mostly too light."}, "notes": ["A carrier's mass is the harmonic mean over directions.", "The distance to the next band is the least at one k-point, among the states within 0.1 eV of the edge.", "The remaining notes are on the crystal's structure and ground state.", "The gap in r²SCAN is typically 20 to 30% too narrow, by our tests."], "structure": {"cell": {"a": 5.885, "b": 8.312, "c": 5.894}, "sites": [["Mg", "4c", 0.0122, 0.25, 0.0571], ["Mg", "8d", 0.2182, 0.0297, 0.7183], ["P", "4c", 0.4798, 0.25, 0.9976], ["N", "4a", 0, 0, 0]], "relaxed_in": "r²SCAN", "starting_structure": "a calculated one from the Alexandria database"}, "values": {"electron_mass_mₑ": 0.35, "electron_masses_by_direction_mₑ": {"along a": 0.27, "along c": 0.3, "along b": 0.64}, "electron_density_of_states_mass_mₑ": 0.35, "effective_density_of_conduction_states_at_300_K_per_cm3": 5.3e+18, "conduction_bottom_at": "Γ", "distance_to_the_next_conduction_band_eV": 0.06, "hole_mass_mₑ": 0.62, "hole_masses_by_direction_mₑ": {"along a": 0.38, "along c": 0.84, "along b": 0.95}, "hole_density_of_states_mass_mₑ": 0.64, "effective_density_of_valence_states_at_300_K_per_cm3": 1.3e+19, "valence_top_at": "Γ", "distance_to_the_next_valence_band_eV": 0.01}, "ground_state": {"method": "r²SCAN", "program": "our DFT code", "energy_above_hull_meV_per_atom": 0, "magnetic_order": "none"}, "notes_on_the_results": {"notes": ["The remaining notes are on the crystal's structure and ground state.", "Only estimates put some other structures of this formula higher, so one may still be lower. They rest on stored DFT results in ABINIT's r²SCAN and VASP's r²SCAN+rVV10, shifted by a fit to the scale of our DFT code's r²SCAN. Only the shift depends on structures that a learned potential relaxed."]}, "run_times": {"this_property": ["Our DFT code, r²SCAN single point with band energies, 6 runs (20 atoms, 36 k-points): from 7 s (bands at 45 k-points) to 19 s (bands at 320 k-points) on 16 vCPUs (AMD EPYC), summing to 70 s.", "BoltzTraP2, band interpolation and Boltzmann transport (20 atoms, 6 bands, 538 irreducible k-points): 23 s on 4 vCPUs (AMD EPYC).", "Together these used 20 vCPU-minutes."]}}